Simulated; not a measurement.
{"formula": "C3H5N5O", "space_group": "P2_1/c", "property": "refractive index and optical absorption", "method": {"name": "r²SCAN+rVV10 by independent particles, moved to HSE06's gap, without excitons, local fields, phonons or spin–orbit coupling", "program": "dft", "known_error": "In our tests on three crystals of molecules or rare-gas atoms the refractive index was 6 to 9% too high, partly because their relaxed cells are denser than the measured ones."}, "notes": ["Local fields, which are strong in a molecule or a molecular ion, would lower the index most along its bonds, and can halve the birefringence, though they hardly changed a carbonate's.", "The onsets rest on HSE06's gap, which is too narrow in such crystals, and leave out excitons, which lower a real edge and so take back much of that error, or reverse it. In our two tests, that gap lay 0.3 and 0.4 eV above the measured edge of absorption.", "Coordinates of k are in the reciprocal axes of the conventional cell.", "The remaining notes are on the crystal's structure and ground state.", "In a crystal of molecules, the gap in r²SCAN+rVV10 was typically 35 to 45% narrower than by G₀W₀ in our tests."], "structure": {"cell": {"a": 4.714, "b": 9.59, "c": 11.639, "beta": 106.87}, "sites": [["C", "4e", 0.1998, 0.2257, 0.3736], ["C", "4e", 0.261, 0.5115, 0.871], ["C", "4e", 0.2645, 0.7336, 0.3883], ["H", "4e", 0.0995, 0.1506, 0.0759], ["H", "4e", 0.0454, 0.6221, 0.9673], ["H", "4e", 0.1531, 0.5314, 0.3951], ["H", "4e", 0.4784, 0.0793, 0.2618], ["H", "4e", 0.5163, 0.6014, 0.779], ["O", "4e", 0.4762, 0.715, 0.3467], ["N", "4e", 0.1029, 0.6307, 0.414], ["N", "4e", 0.1415, 0.1017, 0.4055], ["N", "4e", 0.1839, 0.6334, 0.9142], ["N", "4e", 0.2352, 0.1575, 0.8525], ["N", "4e", 0.4381, 0.5101, 0.8019]], "relaxed_in": "r²SCAN+rVV10", "starting_structure": "a measured one from the Crystallography Open Database"}, "values": {"refractive_index_at_long_wavelengths": 1.74, "electronic_permittivity": 3.04, "refractive_index_at_589_nm": 1.78, "refractive_index_at_589_nm_by_polarisation": {"at 49° from c": 1.47, "at 32° from a": 1.78, "along b": 2.04}, "birefringence_at_long_wavelengths": 0.515, "birefringence_at_589_nm": 0.564, "abbe_number": 30, "onset_of_direct_absorption_at_1_per_μm_eV": 5.05, "onset_above_band_gap_eV": 0.2, "onset_of_direct_absorption_at_10_per_μm_eV": 5.43, "direct_absorption_at_589_nm_per_μm": 0, "efficiency_of_an_ideal_solar_cell_0.5_μm_thick_by_direct_absorption_percent": 0.0}, "ground_state": {"method": "r²SCAN+rVV10", "program": "dft", "energy_above_hull_meV_per_atom": 77, "magnetic_order": "none"}, "notes_on_the_results": {"notes": ["Every transition is moved up by 0.91 eV, which makes the least direct gap 4.85 eV, as in HSE06. That is also its band gap.", "The transition across r²SCAN+rVV10's least direct gap, at the zone-boundary point k = (0.5, 0, 0), is forbidden or nearly so: its Kane energy 2|p|²/m is under 0.01 eV. The first transition at that point whose mean Kane energy is 1 eV or more lies 0.27 eV higher.", "Some polarisation reaches 1 per μm at 5.04 eV, and at 5.37 eV all of them do, a spread of 0.34 eV. The first polarisation lies along b and the last at 33° from c, 90° apart.", "Up to 12 eV, the mean ε₂, smoothed by 0.1 eV, has peaks of 5.9 at 5.9 eV and 3.5 at 8.3 eV.", "The remaining notes are on the crystal's structure and ground state.", "Its volume ends 5% smaller than in the measured structure from which it began. The calculation leaves out thermal and zero-point expansion."]}, "run_times": {"this_property": ["HSE06 single point with band energies (56 atoms, 12 k-points, bands at 6 k-points): 18 s on 16 vCPUs (AMD EPYC).", "r²SCAN+rVV10 single point with independent-particle optics (56 atoms, 45 k-points, 224 bands, k·p interpolation between the k-points): 26 s on 16 vCPUs (AMD EPYC).", "r²SCAN+rVV10 single point with independent-particle optics (56 atoms, 45 k-points, 1 k-point for the optics, 82 empty bands): 45 s on 16 vCPUs (Intel Xeon).", "Together these used 24 vCPU-minutes."]}}